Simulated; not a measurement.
{"formula": "ScZrCo2", "space_group": "P4/mmm", "property": "electric field gradients and quadrupole couplings", "method": {"name": "r²SCAN", "program": "dft", "known_error": "In our tests on 74 crystals, none a known magnet or with a U, 83 quadrupole couplings lay typically 10% from the measured ones, but small ones can be far off, and in four salts with nearly degenerate d orbitals Fe's Mössbauer splittings were mostly 1.6 to 3 times too large."}, "notes": ["The gradients are for atoms at rest. Vzz is the tensor's principal value of largest size. A coupling is the size of eQVzz/h, for the isotope's tabulated quadrupole moment Q (Stone, IAEA, INDC(NDS)-0833, 2021).", "The gradients are those of the magnetic state, whose order, uneven filling of the orbitals or slight distortion can give a site a gradient or an asymmetry that the structure's symmetry forbids. Where it makes a site's atoms differ, the largest is given. An NQR line leaves out the hyperfine field of that order, which would split it.", "The remaining notes are on the crystal's structure and ground state.", "r²SCAN puts the magnetic metals Cr, Fe and Co too low in energy beside many of their compounds, so one that has been made can seem unstable, most of all where that element is among its competing phases.", "r²SCAN can give a metal moments that are too large, or that the real one lacks, and can choose the wrong order."], "caution": "Some of these results are doubtful; see the notes after them.", "structure": {"cell": {"a": 3.181, "c": 6.36}, "sites": [["Sc", "1a", 0, 0, 0], ["Zr", "1b", 0, 0, 0.5], ["Co", "2h", 0.5, 0.5, 0.2564]], "relaxed_in": "r²SCAN", "starting_structure": "a guess, made by putting other elements into a known structure and scaling its cell"}, "values": {"sites": {"Sc": {"Vzz_1e21_V_per_m2": -0.41, "asymmetry": 0.0, "Vzz_axis": "along c", "isotope": "45Sc", "quadrupole_coupling_size_MHz": 2.18, "highest_NQR_line_MHz": 0.466}, "Zr": {"Vzz_1e21_V_per_m2": 0.67, "asymmetry": 0.0, "isotope": "91Zr", "quadrupole_coupling_size_MHz": 2.87, "highest_NQR_line_MHz": 0.86}, "Co": {"Vzz_1e21_V_per_m2": -0.21, "asymmetry": 0.0, "isotope": "59Co", "quadrupole_coupling_size_MHz": 2.12, "highest_NQR_line_MHz": 0.454}}}, "ground_state": {"method": "r²SCAN", "program": "dft", "energy_above_hull_meV_per_atom": 7, "magnetic_order": "ferromagnetic"}, "notes_on_the_results": {"notes": ["At Zr and Co, a coarser mesh of k-points may change the gradient by up to a quarter, or by 0.04 × 10²¹ V/m² where it is small.", "The remaining notes are on the crystal's structure and ground state.", "The crystal lies 7 meV per atom above another structure of this formula, one from the Materials Project in space group Fm-3m."]}, "run_times": {"this_property": ["r²SCAN single point with electric field gradients, 2 runs (4 atoms, spin-polarised): 48 s (5,832 k-points) and 1.7 min (15,000 k-points) on 16 vCPUs (Intel Xeon)."]}}